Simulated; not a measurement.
{"step": "cyclo[C(CH2CH3)(SiH)CHCHCHCH]* → cyclo[C(CH2CH3)(Si)CHCHCHCH]* + H*", "face": "δ-Ni₂Si(100)", "about": "Part of a network of reactions for the thermal atomic layer deposition of Ni2Si on itself. The slab was cut from the crystal at rev-vdW-DF2's lattice (a = 5.016, b = 3.715, c = 7.040 Å), and is 6.9 Å thick, with its lowest 44% of atoms held and Ni outermost. In rev-vdW-DF2 it had the lowest surface energy, by only 1 to 3%, of 57 endings of 9 low-index faces that aren't polar, each in its smallest cell, at chemical potentials midway between those of the film's equilibria with its two neighbouring solids. In rev-vdW-DF2's tests of this slab with Cl, CO and an adatom, a finer k-mesh than the energies' moved an energy of adsorption by up to 0.007 eV (0.5%), a wider cell (where the site was the same) by 0.009 eV (0.7%), and more held layers by 0.07 eV (5.0%), where the percentages are of those energies' mean size. The film is taken to be this form of the crystal, though it may grow in another, or be amorphous.", "method": "Plane-wave PAW DFT in our DFT code. rev-vdW-DF2 made the structures and vibrations, from starts that learned potentials proposed, and r²SCAN+rVV10, optB88-vdW and RPBE are single points on those structures. optB88-vdW is close kin to rev-vdW-DF2, so their agreement shows little, and RPBE has no dispersion, so it binds large fragments too weakly. A star marks what is adsorbed. Each fragment is alone in its cell on a clean face, where a film that grows is crowded and rough. Energies are electronic, with no zero-point energy unless they say so. The slab is Ni48Si24, with its lowest 32 atoms held, in a cell of 1.05 nm² by 25 Å, with a dipole correction. Its k-mesh is 2×2 shifted for structures and 3×3 for energies, which are extrapolated from a Gaussian smearing of 0.2 eV. Each energy had a search for lower electronic states. rev-vdW-DF2's also tested for a magnet, and the other methods have spin only where it found one. Wavenumbers are with the slab held still, so by the reduced mass the stretch of a bond to one of its atoms is too low, by up to about half where that atom is much the lighter. Reactants and products are each at their lowest found, and apart, from runs that aren't among those timed here. Atoms count as bonded within 1.22 times the sum of their covalent radii plus 0.1 Å, and hollows of different stacking aren't told apart.", "search": "The learned potential PET-MAD began 18 scans and 40 guesses with the bonds half made, and refined the lowest, which it also tried at 24 other places. Another learned potential climbed from 32 copies of the lowest tops. DFT tried 2 of the lowest paths, and a lower one may exist. Moves between sites and conformers are taken to be faster than the step. One calculator jumped between all these structures, which is the likely cause of any warning on its trajectory's energy.", "known_errors": ["Against 15 barriers of small molecules on Ru, Rh, Ir and NiAl, derived from measurements (three are those of functionals that match molecular beams, one of them RPBE), the mean absolute error was 0.41 eV (46% of the mean size) in rev-vdW-DF2, 0.50 (55%) in r²SCAN+rVV10, 0.35 (39%) in optB88-vdW and 0.16 (18%) in RPBE. On average rev-vdW-DF2 put the 7 from the gas 0.56 eV (77%) too low, the 5 splittings on the surface 0.29 eV (31%) too low and the 3 recombinations 0.28 eV (22%) too high. In rev-vdW-DF2, 29 differences between them of over 0.2 eV (0.87 on average) were 58% off, and 86% had the right sign. So rev-vdW-DF2 missed our pass mark (0.2 eV and 25%, with differences under 50% off and 85% right in sign). RPBE met it. Trends between faces are barely tested. No measured case had a halogen, a precursor or a large ligand, or was on Mo or a silicide.", "A random 162 steps were searched again on PET-MAD alone, about three times as hard and from another seed. In rev-vdW-DF2 its top was over 0.1 eV lower (about 14% of a typical barrier) in 24, and that much higher in 11. Only 10 of the lower ones were converged saddles that lead to the products, and those were at most 0.5 eV lower.", "As a test of the program alone, VASP made r²SCAN+rVV10 single points on the same structures for 1099 steps of smaller fragments without spin. Its barriers differed from our DFT code's by a mean 0.004 eV (0.6% of their mean size), and by at most 0.03."], "outcome": "The top is a saddle that was converged on DFT's forces, with a negative curvature along its mode. DFT relaxations from its two sides gave the structures before and after it. Those could stop at 0.05 eV/Å, so either may be a shelf and no true minimum.", "top_above_the_reactants_eV": {"rev-vdW-DF2": 0.03, "r²SCAN+rVV10": 0.05, "optB88-vdW": 0.03, "RPBE": 0.02, "range": "0.03 eV, of values near zero (0.02 eV without RPBE)"}, "reaction_energy_eV": {"rev-vdW-DF2": -0.18, "r²SCAN+rVV10": -0.2, "optB88-vdW": -0.16, "RPBE": -0.21, "range": "0.05 eV, 27% of their mean size (0.04 eV without RPBE)", "signs": "agree"}, "rates": {"about": "By transition-state theory, at kT/h over the highest in free energy of the top and the two sides, with no tunnelling, diffusion or count of equivalent paths. Where two fragments meet, a constant is per site, and is to be multiplied by both coverages. The adsorbate's atoms vibrate harmonically on a rigid slab, with imaginary modes and those under 50 cm⁻¹ raised to that, which understates the entropy of what is loosely bound.", "°C": [200, 300, 400], "forward": {"rev-vdW-DF2_zero_point_change_to_the_top_eV": -0.04, "rev-vdW-DF2_prefactor_over_the_top_at_300_°C_per_s": "1.3e+13", "log10_rate_constant_per_s": {"rev-vdW-DF2": [13.0, 13.1, 13.1], "r²SCAN+rVV10": [13.0, 13.0, 13.1], "optB88-vdW": [13.0, 13.1, 13.1], "RPBE": [13.0, 13.1, 13.1], "range": [0.0, 0.1, 0.0], "range_without_RPBE": [0.0, 0.1, 0.0]}}, "backward": {"rev-vdW-DF2_zero_point_change_to_the_top_eV": -0.03, "rev-vdW-DF2_prefactor_over_the_top_at_300_°C_per_s": "9.5e+12", "log10_rate_constant_per_s": {"rev-vdW-DF2": [10.8, 11.3, 11.6], "r²SCAN+rVV10": [10.6, 11.1, 11.4], "optB88-vdW": [11.0, 11.4, 11.7], "RPBE": [10.5, 11.0, 11.3], "range": [0.5, 0.4, 0.4], "range_without_RPBE": [0.4, 0.3, 0.3]}}}, "in_rev-vdW-DF2": {"apart": {"cyclo[C(CH2CH3)(SiH)CHCHCHCH]*": "Si to 3 Ni and 3 Si; H to 1 Ni; C to 1 Ni (×4)", "cyclo[C(CH2CH3)(Si)CHCHCHCH]*": "Si to 3 Ni and 3 Si; C to 1 Ni (×4)", "H*": "H to 2 Ni"}, "along_the_path": {"before": {"eV_against_the_top_on_the_structures_mesh": -0.03, "parting_Si9–H10_Å": 1.81, "bonded": "Si to 3 Ni and 3 Si; H to 1 Ni; C to 1 Ni (×4)"}, "top": {"eV_against_the_top_on_the_structures_mesh": 0.0, "parting_Si9–H10_Å": 2.19, "bonded": "Si to 3 Ni and 3 Si; H to 1 Ni; C to 1 Ni (×4)"}, "after": {"eV_against_the_top_on_the_structures_mesh": -0.24, "parting_Si9–H10_Å": 3.02, "bonded": "Si to 4 Ni and 3 Si; H to 2 Ni; C to 1 Ni (×4)"}}, "at_the_top": {"bonds_to_the_slab_Å": {"Si9–Ni(s)": [2.28, 2.31, 2.4], "Si9–Si(s)": [2.55, 2.57, 2.8], "H10–Ni(s)": [1.51], "C11–Ni(s)": [2.1], "C13–Ni(s)": [2.1], "C15–Ni(s)": [2.11], "C17–Ni(s)": [2.1]}, "own_bonds_Å": {"C1–C5": 1.53, "C5–C8": 1.55, "C8–Si9": 1.97, "C8–C11": 1.53, "C11–C13": 1.42, "C13–C15": 1.48, "C8–C17": 1.53, "C15–C17": 1.42}, "bader_charge_e": 0.02, "bader_charges_e": {"C1": 0.02, "C5": 0.05, "C8": -0.53, "Si9": 0.97, "C11": -0.13, "C13": -0.11, "C15": -0.11, "C17": -0.14}, "work_function_eV": {"clean": 4.95, "with_it": 4.14}, "d_band_centre_of_the_bonded_atoms_when_clean_eV": -1.52, "largest_move_of_a_slab_atom_Å": 0.44, "wavenumbers_cm-1": "327i 78 94 125 139 154 199 223 244 274 294 330 344 379 425 445 559 580 722 733 737 748 773 834 874 875 919 956 978 1026 1041 1061 1076 1122 1223 1257 1295 1304 1329 1369 1383 1425 1439 1448 1766 2906 2928 2948 2992 3013 3064 3072 3085 3095", "structure_Å": "C1 0.00 0.00 3.48; H2 -0.55 -0.57 2.72; H3 1.05 -0.33 3.44; H4 -0.40 -0.29 4.47; C5 -0.14 1.51 3.27; H6 -1.21 1.79 3.34; H7 0.38 2.05 4.07; C8 0.40 2.03 1.92; Si9 -0.48 1.07 0.44; H10 -2.53 1.10 1.21; C11 0.18 3.54 1.85; H12 -0.75 3.96 2.25; C13 1.42 4.21 1.92; H14 1.57 5.21 2.34; C15 2.50 3.20 1.92; H16 3.49 3.42 2.34; C17 1.93 1.91 1.86; H18 2.41 1.02 2.26; Ni(s) -0.72 0.98 -1.94; Si(s) -2.26 -0.78 -0.69; Si(s) -1.17 3.25 -0.72; Si(s) 1.73 0.55 -0.72; Ni(s) -2.61 1.49 -0.25; Ni(s) 0.00 -0.98 -0.51; Ni(s) 0.47 4.67 0.10; Ni(s) 3.02 2.27 0.10"}}, "run_times": ["a search for a fragment's poses with the learned potential PET-MAD (90 atoms): 1,022 s on 16 vCPUs (AMD EPYC).", "a search for a step's saddles with the learned potential PET-MAD (90 atoms): 753 s on 16 vCPUs (AMD EPYC).", "rev-vdW-DF2 search for a saddle and its ends in our DFT code, with the learned potential PET-MAD choosing the steps (90 atoms): 775 s on 16 vCPUs (Intel Xeon).", "rev-vdW-DF2 relaxation of a slab in our DFT code (72 atoms): 23 s on 16 vCPUs (AMD EPYC).", "rev-vdW-DF2 single point on a slab in our DFT code, with a search for lower electronic states, 3 runs (72 to 90 atoms): 17 to 305 s each on 16 vCPUs (AMD EPYC).", "r²SCAN+rVV10 single point on a slab in our DFT code, with a search for lower electronic states, 2 runs (72 to 90 atoms): 100 to 151 s each on 16 vCPUs (AMD EPYC).", "optB88-vdW single point on a slab in our DFT code, with a search for lower electronic states, 2 runs (72 to 90 atoms): 37 to 59 s each on 16 vCPUs (AMD EPYC).", "RPBE single point on a slab in our DFT code, with a search for lower electronic states, 2 runs (72 to 90 atoms): 30 to 62 s each on 16 vCPUs (AMD EPYC).", "searches for saddles and their ends with a learned potential, and not DFT (90 atoms): 8 s on one shared H100.", "rev-vdW-DF2 force constants of an adsorbate by finite differences in our DFT code, 3 runs (90 atoms): 477 to 893 s each on 16 vCPUs (AMD EPYC, Intel Xeon)."]}